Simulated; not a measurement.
{"formula": "AgGa2", "space_group": "P4/mmm", "property": "Bader charges", "method": {"name": "r²SCAN, with Bader's analysis of the density", "program": "our DFT code", "known_error": "In our tests on over 100 crystals, our DFT code's and VASP's mean charges of an element differed by 0.01 e in the median, and by about 0.3 e at most, in perchlorates, where our DFT code's match a calculation with all the electrons."}, "notes": ["A Bader charge is not an oxidation state: in a salt it's usually smaller, and in an alloy it also counts how the atoms share the space.", "Our own script averages the atoms' charges, and gives any maximum of the density on a bond between two like atoms of a non-metal or metalloid to those atoms.", "Electrons between the atoms, as in an electride, count as an atom's unless the density has a maximum there."], "caution": "The crystal's structure or ground state is in some doubt; see the notes after the results.", "values": {"mean_charges_e": {"Ag": -0.28, "Ga": 0.14}, "mean_basin_volumes_Å3": {"Ag": 17.8, "Ga": 18.0}}, "structure": {"cell": {"a": 2.955, "c": 6.16}, "sites": [["Ag", "1a", 0, 0, 0], ["Ga", "2h", 0.5, 0.5, 0.2983]], "relaxed_in": "r²SCAN", "starting_structure": "a calculated one, made by putting other elements into a structure from the Materials Project or the Crystallography Open Database and relaxing it with the learned potential PET-OMat"}, "ground_state": {"method": "r²SCAN", "program": "our DFT code", "energy_above_hull_meV_per_atom": 54, "magnetic_order": "none"}, "notes_on_the_results": {"notes": ["The remaining notes are on the crystal's structure and ground state.", "Learned potentials relaxed some other structures of this formula and put them higher, and DFT didn't calculate them, so one may still be lower."]}, "run_times": {"this_property": ["Our DFT code, r²SCAN single point with Bader charges (3 atoms, 3,872 k-points): 13 s on 4 vCPUs (AMD EPYC)."]}}